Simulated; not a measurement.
{"formula": "La4GeP2S", "space_group": "P2/m", "property": "Bader charges", "method": {"name": "r²SCAN+rVV10, with Bader's analysis of the density", "program": "our DFT code", "known_error": "In our tests on over 100 crystals, our DFT code's and VASP's mean charges of an element differed by 0.01 e in the median, and by about 0.3 e at most, in perchlorates, where our DFT code's match a calculation with all the electrons."}, "notes": ["Sites are numbered by element in the order of the structure's list, and are given only where an element's atoms differ by 0.05 e or more.", "A Bader charge is not an oxidation state: in a salt it's usually smaller, and in an alloy it also counts how the atoms share the space.", "Our own script averages the atoms' charges, and gives any maximum of the density on a bond between two like atoms of a non-metal or metalloid to those atoms.", "Electrons between the atoms, as in an electride, count as an atom's unless the density has a maximum there."], "values": {"mean_charges_e": {"La": 1.65, "Ge": -1.7, "P": -1.74, "S": -1.43}, "charges_of_unlike_sites_e": {"La1": 1.69, "La2": 1.61, "P1": -1.76, "P2": -1.71}, "mean_basin_volumes_Å3": {"La": 22.9, "Ge": 35.3, "P": 32.6, "S": 30.5}}, "structure": {"cell": {"a": 7.419, "b": 4.275, "c": 7.436, "beta": 109.34}, "sites": [["La", "2m", 0.2466, 0, 0.7442], ["La", "2n", 0.2532, 0.5, 0.2551], ["Ge", "1a", 0, 0, 0], ["P", "1f", 0, 0.5, 0.5], ["P", "1g", 0.5, 0, 0.5], ["S", "1e", 0.5, 0.5, 0]], "relaxed_in": "r²SCAN+rVV10", "starting_structure": "a calculated one from the Alexandria database"}, "ground_state": {"method": "r²SCAN+rVV10", "program": "our DFT code", "energy_above_hull_meV_per_atom": 28, "magnetic_order": "none"}, "run_times": {"this_property": ["Our DFT code, r²SCAN+rVV10 single point with Bader charges (8 atoms, 384 k-points): 15 s on 16 vCPUs (AMD EPYC)."]}}